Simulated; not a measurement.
{"formula": "Rb4CdU3O12", "space_group": "Im-3m", "property": "refractive index and optical absorption", "method": {"name": "r²SCAN with spin–orbit coupling, by independent particles, with the shift that would give HSE06's gap without the coupling, and without excitons, local fields or phonons", "program": "dft", "known_error": "In our tests it missed 15 measured gaps of compounds of Tl, Pb or Bi by 0.4 eV on average, mostly too low, and eight refractive indices were 4% too high."}, "notes": ["Each transition is smeared by 0.1 eV, which limits how well an onset is placed.", "The remaining notes are on the crystal's structure and ground state.", "Where empty 5f levels set the gap, that in r²SCAN can be far narrower than a hybrid functional's, and we haven't tested it against measurement.", "With spin–orbit coupling a gap in r²SCAN is usually too narrow, so it needn't be nearer the real one than the gap without."], "caution": "Some of these results are doubtful; see the notes after them.", "values": {"refractive_index_at_long_wavelengths": 2.01, "electronic_permittivity": 4.03, "refractive_index_at_589_nm": 2.07, "abbe_number": 23, "onset_of_direct_absorption_at_1_per_μm_eV": 3.57, "onset_above_band_gap_eV": 0.13, "onset_of_direct_absorption_at_10_per_μm_eV": 4.26, "direct_absorption_at_589_nm_per_μm": 0, "efficiency_of_an_ideal_solar_cell_0.5_μm_thick_by_direct_absorption_percent": 0.9}, "structure": {"cell": {"a": 8.643}, "sites": [["Rb", "8c", 0.25, 0.25, 0.25], ["Cd", "2a", 0, 0, 0], ["U", "6b", 0, 0.5, 0.5], ["O", "12d", 0.25, 0, 0.5], ["O", "12e", 0.2736, 0, 0]], "relaxed_in": "r²SCAN", "starting_structure": "a calculated one from the Alexandria database"}, "ground_state": {"method": "r²SCAN", "program": "dft", "energy_above_hull_meV_per_atom": 0, "magnetic_order": "none"}, "notes_on_the_results": {"notes": ["Every transition is moved up by 1.67 eV, which without the coupling would make the least direct gap 3.90 eV, as in HSE06. The coupling narrows r²SCAN's least direct gap by 0.35 eV, to 1.88 eV, which the shift makes 3.55 eV. It narrows r²SCAN's band gap by 0.37 eV, and the same change turns the 3.81 eV in HSE06 into 3.44 eV. The calculated cell is nearly 4 copies of a smaller one, whose bands it folds together, so the least direct gap here may be an indirect gap of that smaller cell.", "Up to 11 eV, the mean ε₂, smoothed by 0.1 eV, has peaks of 3.4 at 5.9 eV, 3.4 at 6.7 eV and 4.8 at 8.4 eV.", "Without the coupling, by the same functional and shift, absorption would reach 1 per μm at 4.21 eV, which is 0.40 eV above its band gap of 3.81 eV; the index at 589 nm would be 2.07; the Abbe number would be 24.0; a film's efficiency would be 0.0%.", "With an empty 5f shell, the real absorption can begin far under HSE06's gap. UO₃'s begins about 1 eV under it (Wei et al., Chem. Sci. 16, 6744, 2025), and uranyl salts absorb from 2.5 eV (Skrodzki et al., Sci. Rep. 8, 11629, 2018), though our HSE06 gives UO₂F₂ a gap of 5.0 eV. r²SCAN misplaces the f levels of uranium, so the transitions from or to them are unreliable.", "HSE06's own gap with the coupling is 3.22 eV, where this spectrum takes 3.44."]}, "run_times": {"this_property": ["HSE06 single point with band energies (20 atoms, 3×3×3 k-mesh, bands at 3 k-points): 57 s on 16 vCPUs (Intel Xeon).", "r²SCAN+SOC single point with band energies (20 atoms, 3×3×3 k-mesh, with a search for the band edges over many further k-points): 8 s on 16 vCPUs (AMD EPYC).", "r²SCAN+SOC single point with independent-particle optics (20 atoms, 4×4×4 k-mesh, 24×24×24 k-mesh for the optics, 206 empty bands): 74 min on 32 vCPUs (Intel Xeon).", "r²SCAN single point with independent-particle optics (20 atoms, 4×4×4 k-mesh, 24×24×24 k-mesh for the optics, 188 bands): 3.6 min on 16 vCPUs (Intel Xeon).", "r²SCAN single point with independent-particle optics (20 atoms, 4×4×4 k-mesh, 188 bands, k·p interpolation between the k-points): 83 s on 4 vCPUs (Intel Xeon).", "Together these used 41 vCPU-hours."]}}